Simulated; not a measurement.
{"formula": "PdSnS4", "space_group": "P2/m", "property": "orbital make-up of the electronic states", "method": {"name": "r²SCAN+rVV10, with Löwdin's projections of the states", "program": "our DFT code", "known_error": "In our tests on 61 crystals, our DFT code and VASP agreed within 0.05 eV on a centre and 1 point on a share nine times in ten, but another choice of orbitals often changes a share by 10 to 60% of itself, and typically moves a centre by 0.1 eV, or by 0.3 for an early metal's d and 0.7 for a metal's p."}, "notes": ["Our DFT code projects the states on free atoms' orbitals, made orthogonal by Löwdin's method, and our own script averages over energy, so counts and shares are approximate.", "A shell's centre is the mean energy of the middle 80% of its filled states, over all its element's atoms, and its marks are the means around their 10% and 90% points. Its count includes its share of the bonds, so a formally empty shell has one too.", "Energies are from the valence-band top, and states are counted down to −12 eV, or −17 for Sn 5s, Sn 5p and S 3p. A shell may have gaps between its marks, so its centre is a mean and needn't be a level. Weight in a distant band can pull a mark far out, and the centre too.", "The shares of the highest filled and the lowest empty state are means over any states that are degenerate with them. Those within 0.3 eV can differ, since a flatter band nearby can outweigh that state.", "The rest of the states lies in shells that aren't named, such as most elements' outer s, or in no orbital, as between the atoms. Most metals' empty p shells aren't projected on, so their neighbours' counts and shares take in part of that weight.", "These states are calculated without spin–orbit coupling, which would split Sn 5p."], "caution": "The crystal's structure or ground state is in some doubt; see the notes after the results.", "structure": {"cell": {"a": 6.196, "b": 3.61, "c": 5.529, "beta": 90.85}, "sites": [["Pd", "1a", 0, 0, 0], ["Sn", "1e", 0.5, 0.5, 0], ["S", "2m", 0.3192, 0, 0.2558], ["S", "2n", 0.1452, 0.5, 0.7654]], "relaxed_in": "r²SCAN+rVV10", "starting_structure": "a calculated one from the Open Quantum Materials Database"}, "values": {"filled_shells": {"Pd 4d": {"electrons_per_atom": 8.5, "centre_eV": -4.19, "lower_mark_eV": -5.6, "upper_mark_eV": -2.2}, "Sn 5s": {"electrons_per_atom": 1.2, "centre_eV": -8.09, "lower_mark_eV": -14.1, "upper_mark_eV": -4.3}, "Sn 5p": {"electrons_per_atom": 2.0, "centre_eV": null, "lower_mark_eV": null, "upper_mark_eV": -2.0}, "S 3p": {"electrons_per_atom": 4.4, "centre_eV": -2.9, "lower_mark_eV": -5.8, "upper_mark_eV": -0.8}}, "shares_within_0.3_eV_of_the_valence_band_top_percent": {"S 3p": 96, "Pd 4d": 2, "the rest": 2}, "shares_within_0.3_eV_of_the_conduction_band_bottom_percent": {"S 3p": 60, "Pd 4d": 28, "Sn 5p": 3, "Sn 5s": 1, "the rest": 8}, "shares_of_the_highest_filled_state_percent": {"S 3p": 98, "the rest": 2}, "shares_of_the_lowest_empty_state_percent": {"S 3p": 57, "Pd 4d": 30, "Sn 5p": 3, "the rest": 9}}, "ground_state": {"method": "r²SCAN+rVV10", "program": "our DFT code", "energy_above_hull_meV_per_atom": 43, "magnetic_order": "none"}, "notes_on_the_results": {"notes": ["Part of Sn 5p lies far down, among the s bands, which pull its lower mark down to −13.4 eV, and can pull its centre too, which comes out at −6.53 eV, so neither is given as a value.", "The remaining notes are on the crystal's structure and ground state.", "The crystal's relaxation moved far from the starting structure.", "In r²SCAN+rVV10, a gap as narrow as this crystal's is often half the real one, or less."]}, "run_times": {"this_property": ["Our DFT code, r²SCAN+rVV10 single point with density of states (6 atoms, 240 k-points, 1,350-point k-mesh for the density of states): 13 s on 16 vCPUs (AMD EPYC)."]}}